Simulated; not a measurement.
{"formula": "Ca3Rh2Bi4", "space_group": "C2/m", "property": "electric field gradients and quadrupole couplings", "method": {"name": "r²SCAN+rVV10", "program": "dft", "known_error": "In our tests on 74 crystals, 83 quadrupole couplings of various elements lay typically 10% from the measured ones, and within 25% four times in five, though small ones can be far off."}, "notes": ["The gradients are for atoms at rest. Vzz is the tensor's principal value of largest size. A coupling is the size of eQVzz/h, for the isotope's tabulated quadrupole moment Q (Stone, IAEA, INDC(NDS)-0833, 2021, and for Bi arXiv:2503.19488). A site's number counts its element's sites in the structure's order. The gradients are calculated with harder PAW data than usual, which can change the gradients at elements other than Bi by about a tenth.", "Spin–orbit coupling is left out, which can move the gradients at and beside Bi. In our tests it moved some heavy elements' by next to nothing, and Bi's in Bi₂Se₃ by over half."], "caution": "Some of these results are doubtful; see the notes after them.", "values": {"sites": {"Ca1": {"Vzz_1e21_V_per_m2": 1.5, "asymmetry": 0.1, "isotope": "43Ca", "quadrupole_coupling_size_MHz": 1.48, "highest_NQR_line_MHz": 0.317}, "Ca2": {"Vzz_1e21_V_per_m2": -0.96, "asymmetry": 0.83, "isotope": "43Ca", "quadrupole_coupling_size_MHz": 0.947, "highest_NQR_line_MHz": 0.188}, "Rh": {"Vzz_1e21_V_per_m2": 2.84, "asymmetry": 0.55}, "Bi1": {"Vzz_1e21_V_per_m2": 47.7, "asymmetry": 0.09, "Vzz_axis": "at 75° to its shortest bond (to Rh)", "isotope": "209Bi", "quadrupole_coupling_size_MHz": 487, "highest_NQR_line_MHz": 81.1}, "Bi2": {"Vzz_1e21_V_per_m2": -65.9, "asymmetry": 0.71, "Vzz_axis": "at 61° to its shortest bond (to Rh)", "isotope": "209Bi", "quadrupole_coupling_size_MHz": 673, "highest_NQR_line_MHz": 107}}}, "structure": {"cell": {"a": 11.477, "b": 4.711, "c": 9.125, "beta": 105.83}, "sites": [["Ca", "2a", 0, 0, 0], ["Ca", "4i", 0.3713, 0, 0.3092], ["Rh", "4i", 0.2991, 0, 0.6007], ["Bi", "4i", 0.087, 0, 0.3801], ["Bi", "4i", 0.2994, 0, 0.9039]], "relaxed_in": "r²SCAN+rVV10", "starting_structure": "a calculated one from the Alexandria database"}, "ground_state": {"method": "r²SCAN+rVV10", "program": "dft", "energy_above_hull_meV_per_atom": 72, "magnetic_order": "none"}, "notes_on_the_results": {"notes": ["By Löwdin's projections, Bi1's p orbital along the axis of Vzz holds 1.08 electrons, and the two across it 1.23 each on average; Bi2's p orbital along the axis of Vzz holds 1.43 electrons, and the two across it 1.09 each on average. These counts move charge from anions to cations, so they compare only between sites with like neighbours, and to about 0.03 electron. In our tests such counts followed large changes of a gradient, but not always those of about 10%.", "At Ca1, Ca2 and Rh, a coarser mesh of k-points may change the gradient by up to a quarter, or by 0.04 × 10²¹ V/m² where it is small.", "Where the asymmetry is near 1, Vzz's sign and axis say little."]}, "run_times": {"this_property": ["r²SCAN+rVV10 single point with electric field gradients, 2 runs (9 atoms, 800 eV cutoff): 57 s (810 k-points) and 81 s (1,728 k-points) on 16 vCPUs (AMD EPYC).", "r²SCAN+rVV10 single point (9 atoms, 450 k-points): 22 s on 16 vCPUs (AMD EPYC).", "Together these used 43 vCPU-minutes."]}}